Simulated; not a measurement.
{"formula": "Rb2CaZnAs2", "space_group": "Ibam", "property": "spin–orbit splittings at the band edges", "method": {"name": "r²SCAN with spin–orbit coupling", "program": "dft", "known_error": "In our tests on 11 semiconductors with no atom heavier than tellurium, r²SCAN's split-off energies were typically 5% under the measured ones (in Carrier and Wei, arXiv:cond-mat/0403409), while its gaps are usually too narrow, and its spin splittings have had only one test against measurement (Sakano et al., arXiv:1205.3005)."}, "notes": ["The bands, and so the gap, were made self-consistent with spin–orbit coupling, with no atom moved.", "The crystal has an inversion, which with time reversal keeps every level twofold, so no band's spins are split.", "Coordinates of k are in the reciprocal axes of the conventional cell.", "The remaining notes are on the crystal's structure and ground state.", "The gap in r²SCAN+rVV10 is typically 20 to 30% too narrow, by our tests."], "values": {"r²SCAN_gap_without_the_coupling_eV": 1.34, "r²SCAN_gap_with_the_coupling_eV": 1.33, "valence_top_at": "near k = (0.45, 0, 0.01)", "conduction_bottom_at": "Γ", "valence_spin_splitting_meV": 0, "valence_spin_splitting_coefficient_α_eV_Å": 0, "conduction_spin_splitting_meV": 0, "conduction_spin_splitting_coefficient_α_eV_Å": 0}, "structure": {"cell": {"a": 6.725, "b": 15.548, "c": 6.814}, "sites": [["Rb", "8j", 0.2323, 0.3207, 0], ["Ca", "4a", 0, 0, 0.25], ["Zn", "4b", 0.5, 0, 0.25], ["As", "8j", 0.2196, 0.5885, 0]], "relaxed_in": "r²SCAN+rVV10", "starting_structure": "a calculated one from the Alexandria database"}, "ground_state": {"method": "r²SCAN+rVV10", "program": "dft", "energy_above_hull_meV_per_atom": 35, "magnetic_order": "none"}, "notes_on_the_results": {"notes": ["Without the coupling, neither edge is a threefold level that lies clear of the other bands, so no split-off energy is given."]}, "run_times": {"this_property": ["r²SCAN single point, 2 runs (12 atoms): 21 s (32 k-points) and 24 s (120 k-points) on 4 vCPUs (Intel Xeon).", "r²SCAN single point with band energies (12 atoms, 32 k-points, bands at 61 k-points): 5 s on 16 vCPUs (AMD EPYC).", "r²SCAN single point with band energies, 2 runs (12 atoms, 32 k-points): 21 s (bands at 15 k-points) and 24 s (bands at 21 k-points) on 4 vCPUs (Intel Xeon).", "r²SCAN+SOC single point with band energies (12 atoms, 32 k-points, with a search for the band edges over many further k-points): 24 s on 16 vCPUs (Intel Xeon).", "Together these used 14 vCPU-minutes."]}}